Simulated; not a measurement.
{"formula": "C15H12N4S", "space_group": "P-1", "property": "spin–orbit splittings at the band edges", "method": {"name": "r²SCAN with spin–orbit coupling", "program": "dft", "known_error": "In our tests on 11 semiconductors with no atom heavier than tellurium, r²SCAN's split-off energies were typically 5% under the measured ones (in Carrier and Wei, arXiv:cond-mat/0403409), while its gaps are usually too narrow, and its spin splittings have had only one test against measurement (Sakano et al., arXiv:1205.3005)."}, "notes": ["The bands, and so the gap, were made self-consistent with spin–orbit coupling, with no atom moved.", "The crystal has an inversion, which with time reversal keeps every level twofold, so no band's spins are split.", "Coordinates of k are in the reciprocal axes of the conventional cell.", "The remaining notes are on the crystal's structure and ground state.", "In a crystal of molecules, the gap in r²SCAN+rVV10 was typically 35 to 45% narrower than by G₀W₀ in our tests."], "values": {"r²SCAN_gap_without_the_coupling_eV": 2.51, "r²SCAN_gap_with_the_coupling_eV": 2.51, "valence_top_at": "zone-boundary point k = (0, 0, 0.5)", "conduction_bottom_at": "zone-boundary point k = (0, 0.5, 0)", "valence_spin_splitting_meV": 0, "valence_spin_splitting_coefficient_α_eV_Å": 0, "conduction_spin_splitting_meV": 0, "conduction_spin_splitting_coefficient_α_eV_Å": 0}, "structure": {"cell": {"a": 8.442, "b": 9.465, "c": 9.695, "alpha": 70.33, "beta": 90.54, "gamma": 68.06}, "sites": [["C", "2i", 0.0151, 0.3176, 0.295], ["C", "2i", 0.0295, 0.1437, 0.1454], ["C", "2i", 0.0295, 0.806, 0.7447], ["C", "2i", 0.059, 0.6889, 0.3835], ["C", "2i", 0.1244, 0.6614, 0.2591], ["C", "2i", 0.1363, 0.8708, 0.6549], ["C", "2i", 0.1538, 0.5786, 0.5209], ["C", "2i", 0.2626, 0.4388, 0.7651], ["C", "2i", 0.2794, 0.5298, 0.2716], ["C", "2i", 0.3077, 0.4452, 0.5335], ["C", "2i", 0.3592, 0.0347, 0.8473], ["C", "2i", 0.3739, 0.4185, 0.4098], ["C", "2i", 0.4363, 0.0394, 0.3098], ["C", "2i", 0.4771, 0.7889, 0.2539], ["C", "2i", 0.4855, 0.0637, 0.7584], ["H", "2i", 0.0022, 0.9473, 0.8783], ["H", "2i", 0.0595, 0.207, 0.6278], ["H", "2i", 0.058, 0.3874, 0.1999], ["H", "2i", 0.1104, 0.1948, 0.0772], ["H", "2i", 0.0532, 0.7454, 0.1504], ["H", "2i", 0.1195, 0.2551, 0.3893], ["H", "2i", 0.3269, 0.5149, 0.1716], ["H", "2i", 0.3444, 0.0166, 0.382], ["H", "2i", 0.3773, 0.7836, 0.3239], ["H", "2i", 0.4312, 0.7971, 0.1448], ["H", "2i", 0.4649, 0.1453, 0.2951], ["H", "2i", 0.4949, 0.317, 0.4202], ["N", "2i", 0.1289, 0.5703, 0.664], ["N", "2i", 0.2231, 0.9195, 0.5777], ["N", "2i", 0.2535, 0.0119, 0.9155], ["N", "2i", 0.3702, 0.362, 0.6833], ["S", "2i", 0.2891, 0.3863, 0.9479]], "relaxed_in": "r²SCAN+rVV10", "starting_structure": "a measured one from the Crystallography Open Database"}, "ground_state": {"method": "r²SCAN+rVV10", "program": "dft", "energy_above_hull_meV_per_atom": 272, "magnetic_order": "none"}, "notes_on_the_results": {"notes": ["Without the coupling, neither edge is a threefold level that lies clear of the other bands, so no split-off energy is given.", "The remaining notes are on the crystal's structure and ground state.", "Its volume ends 7% smaller than in the measured structure from which it began. The calculation leaves out thermal and zero-point expansion."]}, "run_times": {"this_property": ["r²SCAN single point, 2 runs (64 atoms): 17 s (18 k-points) and 32 s (64 k-points) on 16 vCPUs (Intel Xeon).", "r²SCAN single point with band energies, 2 runs (64 atoms, 18 k-points): 26 s (bands at 15 k-points) and 35 s (bands at 68 k-points) on 16 vCPUs (Intel Xeon).", "r²SCAN+SOC single point with band energies (64 atoms, 18 k-points, with a search for the band edges over many further k-points): 66 s on 16 vCPUs (Intel Xeon).", "Together these used 47 vCPU-minutes."]}}